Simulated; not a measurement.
{"material": "amorphous SiO₂/largely crystalline HfO₂ with an oxide layer of 75% Gd and 25% Li", "family": "dipole layers between amorphous silica and largely crystalline hafnia", "design": {"dopant": "Gd", "codopant": "Li", "share": 25}, "added_cations_1e14_per_cm2": {"Gd": 5.44, "Li": 1.81}, "method": "Learned potentials made this structure. NEP89 quenched the two films, and PET-MAD relaxed them, and then, with every mass set to 25 u, melted the middle of the stack at 5000 K, held it at 3200 K for 4.5 ps, cooled it to 1400 K in 9 ps and then to 100 K, and relaxed it. r²SCAN in VASP at 420 eV (PAW, Γ point, dipole correction) then relaxed it for up to 12 steps, towards 0.12 eV/Å. Atoms tagged 0 stayed where the potentials put them, and those tagged 2 moved as one body. A threshold shift is the vacuum step of a blank, which is the same stack with a layer of HfO₂, less this stack's. The learned potential is poor for open 4f shells, so it melted Y in place of Gd, and only the DFT relaxation tells the two apart. There Gd is trivalent, with its 4f electrons held in the core, so their levels are left out of the gap. Our DFT code has no PAW file of Eu, Gd or Yb with 4f in the core, so VASP calculated these cells. The undoped ones are our DFT code's.", "check_against_measurements": "This method missed its check: for six elements, differences between mean shifts were 0.32 V off, where 0.25 was allowed and predicting no change gives 0.44. That supports a large change's direction, and not its size. The other quantities are unchecked. Measured with Gd alone, in other stacks: about −0.35 V from a cap of unknown dose, though +0.11 V without the gate's silicon overlayer (Caraveo-Frescas et al., Applied Physics Letters, 2012). No measured shift was compared for Li.", "limits": "There is no silicon channel, gate metal or fixed charge, and the layer was put at the interface by hand. The potentials have no explicit long-range electrostatics. PET-MAD's energies favour large dipoles more than r²SCAN's do, so it probably exaggerates differences between layers. The slab's free faces can set its gap. The melt's height is fixed by an assumed volume for each oxide, which the added thickness mostly repeats.", "note": "This is one small glass. Its step scatters from glass to glass by 0.6 to 1.2 V, depending on the layer, so only the mean of many is a prediction. A state's shares are of its weight inside VASP's PAW spheres, and another division would give other shares.", "zero_of_the_shifts": "The blank only adds HfO₂ to HfO₂, which should shift nothing, yet its vacuum step lies 0.26 ± 0.05 V from that of the stack with no layer, for an unknown cause. So the zero of these shifts is unsure by about that much, and those from the blank were mostly more negative than the measured ones.", "threshold_shift_of_all_cells_V": {"mean": -0.629, "standard_error": 0.085, "cells": 126, "mean_from_the_stack_with_no_layer": -0.366}, "r2SCAN": {"vacuum_step_hafnia_less_silica_eV": -0.862, "slab_gap_eV": 3.833, "highest_filled_state_shares": {"Si": 0.0, "O": 0.82, "Hf": 0.04, "Gd": 0.15, "Li": 0.0}, "lowest_empty_state_shares": {"Si": 0.0, "O": 0.14, "Hf": 0.86, "Gd": 0.0, "Li": 0.0}, "threshold_shift_V": -0.739, "largest_force_left_eV_per_angstrom": 0.225, "dopants": {"Gd": {"effective_coordination_number": 4.7, "oxygen_bond_angstrom": 2.274, "share_of_its_oxygens_on_Si": 0.29, "share_of_its_oxygens_on_Hf": 0.67}, "Li": {"effective_coordination_number": 2.52, "oxygen_bond_angstrom": 1.873, "share_of_its_oxygens_on_Si": 1.0, "share_of_its_oxygens_on_Hf": 0.0}}, "Si_O_Si_bridges": 44, "oxygens_on_one_Si": 8, "O_O_bonds": 0}, "structure_from_the_learned_potentials": {"cell_angstrom": [10.5, 10.5, 29.0], "elements": "Si Si Si Si O Si O O O O O O O O Si O Si O O O O Si Si O Si O Si Si O Si O Si O O Si O O Si Si O Si O O O Si O Si O O O O O O O O Si O O O Si O O O O O O Si O O O Si O O O O Hf Hf Hf O O Hf O Hf O Hf O O Hf O O Hf Hf O O Hf Hf O O Hf Hf O O O O Hf O O Hf O Hf O O Hf O O O O O O O Hf O O O O Hf Hf O O O O O Hf Hf O O O O O O O O Hf Hf Gd O O Li O O Li O Gd O Gd O O O Gd Gd O Gd", "tags": "101101010100101010011001100100000010100100011100110111110010110101011110122222222111122111122121111111221112212121212212111211212211122212122222111111111111111111", "positions_angstrom": [[3.647, 0.319, 12.117], [0.029, 0.477, 6.456], [4.846, 3.169, 12.427], [1.368, 0.856, 10.061], [0.359, 4.674, 5.816], [9.0, 1.558, 10.585], [9.82, 3.483, 7.839], [8.466, 1.398, 12.102], [0.684, 6.24, 8.026], [6.743, 0.018, 13.718], [0.181, 1.954, 5.804], [3.672, 9.9, 8.108], [0.337, 7.386, 10.223], [10.15, 7.222, 5.828], [4.352, 4.005, 9.749], [7.643, 7.976, 5.905], [10.355, 6.082, 9.422], [6.54, 6.491, 7.704], [8.519, 3.264, 5.536], [4.501, 10.143, 10.85], [0.983, 8.457, 12.444], [5.299, 6.483, 8.715], [2.772, 0.63, 7.506], [6.17, 3.241, 13.355], [8.303, 0.303, 13.385], [7.267, 3.893, 7.758], [9.726, 9.904, 8.977], [2.69, 5.499, 12.95], [4.418, 3.445, 8.207], [9.18, 8.419, 6.332], [9.658, 9.838, 5.656], [4.358, 3.107, 6.637], [4.987, 6.878, 5.625], [2.139, 1.494, 8.734], [10.254, 5.14, 12.252], [1.559, 10.446, 6.664], [3.497, 10.001, 13.516], [0.732, 6.16, 6.396], [6.57, 6.749, 6.115], [5.158, 8.02, 9.32], [3.713, 6.039, 6.288], [9.44, 8.628, 7.951], [3.912, 6.239, 7.892], [5.242, 3.144, 10.846], [4.046, 9.167, 9.589], [2.561, 6.508, 11.67], [8.556, 4.02, 8.713], [9.779, 0.637, 7.9], [4.182, 1.724, 12.678], [9.563, 6.657, 12.429], [2.232, 6.563, 5.895], [0.12, 1.861, 10.444], [5.335, 5.359, 9.829], [9.113, 9.409, 13.063], [8.361, 2.959, 9.985], [10.068, 8.082, 13.178], [7.074, 5.351, 5.465], [8.817, 5.601, 9.036], [9.175, 4.228, 13.025], [9.993, 3.36, 6.227], [0.07, 4.917, 10.624], [2.222, 0.676, 11.383], [3.708, 4.437, 5.94], [0.66, 9.935, 9.692], [3.584, 1.677, 6.548], [1.157, 4.857, 13.016], [7.146, 3.866, 6.133], [2.855, 4.108, 10.168], [2.68, 8.525, 10.167], [8.641, 0.058, 9.994], [1.674, 7.741, 11.133], [5.812, 2.971, 5.903], [1.349, 1.445, 15.126], [0.764, 6.615, 23.482], [7.767, 6.614, 23.475], [4.267, 10.496, 22.005], [6.016, 2.66, 23.105], [7.766, 10.498, 22.006], [6.016, 4.131, 21.712], [9.518, 6.659, 21.52], [9.515, 2.66, 23.112], [7.47, 8.98, 16.266], [4.142, 9.54, 18.189], [2.314, 3.146, 17.763], [0.833, 9.718, 17.891], [6.018, 6.658, 21.519], [9.517, 4.131, 21.721], [2.926, 0.354, 15.38], [7.497, 7.782, 19.124], [4.216, 5.439, 19.917], [7.976, 9.451, 18.045], [7.767, 5.246, 22.002], [7.762, 3.808, 23.532], [0.752, 5.769, 19.744], [0.767, 5.248, 22.008], [7.809, 3.976, 17.804], [4.402, 2.629, 19.206], [2.238, 8.58, 18.864], [0.735, 4.38, 18.002], [2.49, 1.798, 19.371], [1.542, 9.155, 16.128], [6.07, 5.128, 17.769], [2.513, 1.411, 21.522], [2.515, 9.384, 21.721], [9.599, 1.657, 19.367], [0.809, 0.331, 19.781], [9.553, 0.31, 17.775], [0.764, 10.498, 22.008], [6.018, 1.408, 21.522], [5.995, 6.352, 19.356], [2.512, 6.662, 21.524], [0.727, 2.92, 19.667], [4.266, 5.246, 22.003], [4.326, 1.846, 15.697], [4.268, 6.613, 23.478], [9.298, 5.503, 17.851], [9.515, 9.382, 21.716], [4.267, 3.806, 23.53], [4.194, 0.222, 19.902], [6.017, 9.38, 21.715], [6.113, 1.478, 19.337], [6.05, 10.329, 18.157], [7.76, 5.36, 19.901], [0.766, 1.365, 23.483], [9.915, 8.304, 18.337], [9.301, 6.719, 19.4], [2.516, 2.66, 23.108], [6.375, 2.453, 17.394], [7.765, 9.056, 23.533], [0.763, 9.058, 23.533], [4.587, 7.683, 18.785], [9.723, 2.922, 17.595], [2.696, 6.721, 19.375], [2.515, 7.91, 23.109], [4.267, 9.055, 23.532], [0.766, 3.808, 23.535], [7.818, 2.719, 19.45], [7.766, 1.365, 23.482], [7.895, 0.213, 19.87], [4.265, 1.364, 23.477], [2.516, 4.132, 21.719], [9.516, 1.411, 21.525], [6.017, 7.908, 23.105], [9.515, 7.909, 23.105], [6.545, 2.006, 15.134], [10.112, 7.478, 14.677], [4.304, 9.373, 16.202], [7.674, 3.33, 12.255], [8.722, 1.26, 14.619], [2.918, 6.323, 14.306], [1.246, 3.559, 9.966], [0.49, 4.763, 15.97], [10.213, 2.769, 15.313], [6.748, 6.849, 14.312], [4.358, 3.551, 17.236], [2.606, 0.478, 17.741], [7.946, 3.86, 15.748], [2.282, 5.886, 17.628], [1.49, 6.862, 15.735], [8.418, 5.79, 14.681], [3.82, 4.36, 12.827], [5.949, 8.718, 14.809]]}, "structure_after_r2SCAN": {"cell_angstrom": [10.5, 10.5, 29.0], "elements": "Si Si Si Si O Si O O O O O O O O Si O Si O O O O Si Si O Si O Si Si O Si O Si O O Si O O Si Si O Si O O O Si O Si O O O O O O O O Si O O O Si O O O O O O Si O O O Si O O O O Hf Hf Hf O O Hf O Hf O Hf O O Hf O O Hf Hf O O Hf Hf O O Hf Hf O O O O Hf O O Hf O Hf O O Hf O O O O O O O Hf O O O O Hf Hf O O O O O Hf Hf O O O O O O O O Hf Hf Gd O O Li O O Li O Gd O Gd O O O Gd Gd O Gd", "tags": "101101010100101010011001100100000010100100011100110111110010110101011110122222222111122111122121111111221112212121212212111211212211122212122222111111111111111111", "positions_angstrom": [[3.753, 0.328, 11.996], [0.029, 0.477, 6.456], [4.964, 3.142, 12.334], [1.382, 0.84, 10.06], [0.359, 4.674, 5.816], [9.022, 1.556, 10.571], [9.82, 3.483, 7.839], [8.56, 1.375, 12.101], [0.684, 6.24, 8.026], [6.838, -0.111, 13.564], [0.181, 1.954, 5.804], [3.672, 9.9, 8.108], [0.409, 7.371, 10.195], [10.15, 7.222, 5.828], [4.375, 3.988, 9.74], [7.643, 7.976, 5.905], [10.371, 6.068, 9.425], [6.54, 6.491, 7.704], [8.519, 3.264, 5.536], [4.613, 10.218, 10.719], [1.128, 8.388, 12.406], [5.299, 6.483, 8.715], [2.772, 0.63, 7.506], [6.294, 3.18, 13.228], [8.407, 0.186, 13.309], [7.267, 3.893, 7.758], [9.726, 9.904, 8.977], [2.894, 5.545, 12.787], [4.418, 3.445, 8.207], [9.18, 8.419, 6.332], [9.658, 9.838, 5.656], [4.358, 3.107, 6.637], [4.987, 6.878, 5.625], [2.139, 1.494, 8.734], [10.41, 5.122, 12.23], [1.559, 10.446, 6.664], [3.666, 9.912, 13.319], [0.732, 6.16, 6.396], [6.57, 6.749, 6.115], [5.194, 8.021, 9.302], [3.713, 6.039, 6.288], [9.44, 8.628, 7.951], [3.912, 6.239, 7.892], [5.312, 3.088, 10.744], [4.106, 9.189, 9.545], [2.74, 6.508, 11.475], [8.556, 4.02, 8.713], [9.779, 0.637, 7.9], [4.248, 1.724, 12.604], [9.686, 6.606, 12.381], [2.232, 6.563, 5.895], [0.143, 1.851, 10.429], [5.332, 5.356, 9.824], [9.231, 9.324, 12.929], [8.382, 2.958, 9.983], [10.201, 8.025, 13.117], [7.074, 5.351, 5.465], [8.817, 5.601, 9.036], [9.435, 4.129, 13.028], [9.993, 3.36, 6.227], [0.126, 4.884, 10.581], [2.291, 0.665, 11.334], [3.708, 4.437, 5.94], [0.658, 9.926, 9.691], [3.584, 1.677, 6.548], [1.359, 4.942, 12.924], [7.146, 3.866, 6.133], [2.884, 4.062, 10.194], [2.73, 8.604, 10.134], [8.629, 0.066, 9.971], [1.775, 7.728, 11.059], [5.812, 2.971, 5.903], [1.508, 1.474, 14.679], [0.912, 6.474, 23.06], [7.916, 6.474, 23.053], [4.415, 10.355, 21.582], [6.165, 2.52, 22.683], [7.915, 10.357, 21.584], [6.165, 3.99, 21.29], [9.667, 6.519, 21.097], [9.664, 2.519, 22.69], [7.515, 8.56, 15.971], [4.271, 9.42, 17.805], [2.381, 2.943, 17.403], [0.91, 9.653, 17.493], [6.166, 6.518, 21.097], [9.666, 3.99, 21.299], [2.983, 0.323, 15.108], [7.657, 7.713, 18.805], [4.408, 5.304, 19.503], [8.084, 9.329, 17.645], [7.916, 5.105, 21.58], [7.911, 3.667, 23.11], [0.89, 5.674, 19.274], [0.915, 5.107, 21.586], [7.933, 3.894, 17.544], [4.482, 2.509, 18.898], [2.331, 8.311, 18.172], [0.91, 4.237, 17.654], [2.612, 1.656, 19.004], [1.56, 9.264, 15.682], [6.26, 5.157, 17.372], [2.662, 1.27, 21.1], [2.664, 9.243, 21.299], [9.715, 1.548, 19.001], [0.946, 0.168, 19.381], [9.634, 0.224, 17.398], [0.913, 10.357, 21.586], [6.167, 1.267, 21.1], [6.159, 6.307, 18.98], [2.661, 6.521, 21.102], [0.865, 2.763, 19.35], [4.415, 5.106, 21.581], [4.414, 1.752, 15.533], [4.417, 6.472, 23.056], [9.305, 5.524, 17.358], [9.664, 9.242, 21.294], [4.416, 3.665, 23.108], [4.355, 0.085, 19.501], [6.166, 9.239, 21.293], [6.224, 1.366, 18.955], [6.181, 10.281, 17.667], [7.914, 5.242, 19.483], [0.914, 1.225, 23.061], [10.03, 8.22, 17.924], [9.434, 6.634, 18.967], [2.665, 2.519, 22.686], [6.451, 2.468, 17.176], [7.913, 8.916, 23.11], [0.912, 8.917, 23.111], [4.714, 7.636, 18.569], [9.839, 2.895, 17.323], [2.887, 6.583, 18.985], [2.664, 7.77, 22.687], [4.416, 8.914, 23.11], [0.915, 3.667, 23.113], [7.954, 2.582, 19.143], [7.915, 1.224, 23.059], [7.992, 0.072, 19.468], [4.414, 1.223, 23.055], [2.665, 3.992, 21.297], [9.664, 1.27, 21.103], [6.165, 7.768, 22.683], [9.664, 7.768, 22.683], [6.617, 1.889, 14.979], [10.286, 7.446, 14.616], [4.311, 9.144, 15.87], [7.857, 3.38, 12.298], [8.834, 1.077, 14.578], [3.191, 6.451, 14.084], [1.283, 3.522, 9.822], [0.689, 4.744, 15.73], [10.312, 2.784, 14.914], [6.819, 6.636, 14.005], [4.415, 3.612, 16.986], [2.729, 0.332, 17.389], [8.063, 3.747, 15.512], [2.681, 5.59, 17.297], [1.772, 6.917, 15.58], [8.51, 5.887, 14.855], [3.994, 4.378, 12.727], [5.919, 8.485, 14.421]]}, "run_times": ["melt and quench of 2 cells with the learned potential PET-MAD, 64 runs (162 atoms): 2,185 to 7,418 s each on 4 vCPUs (AMD EPYC, Intel Xeon).", "r²SCAN relaxation in VASP, 126 runs (162 atoms): 1,263 to 5,955 s each on 16 vCPUs (AMD EPYC, Intel Xeon).", "HSE06 single point in VASP, 4 runs (162 atoms): 1,555 to 2,656 s each on 16 vCPUs (AMD EPYC)."]}